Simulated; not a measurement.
{"formula": "LaPd5Au2", "space_group": "I4/mmm", "property": "Mössbauer parameters", "of": {"nucleus": "197Au"}, "method": {"name": "r²SCAN", "program": "dft", "known_error": "Those of linear gold(I) were 11 to 38% too small, and those of square-planar gold(III) up to 1.9 mm/s off, most of all where the measured one is near zero."}, "notes": ["Spin–orbit coupling is left out, which can move the gradients at and beside Au. In our tests it moved some heavy elements' by next to nothing, and Bi's in Bi₂Se₃ by over half."], "values": {"sites": {"Au": {"isomer_shift_mm_per_s": null, "quadrupole_splitting_mm_per_s": -0.04, "Vzz_1e21_V_per_m2": -0.37, "asymmetry": 0, "Vzz_axis": "along c"}}}, "structure": {"cell": {"a": 4.234, "c": 15.538}, "sites": [["La", "2a", 0, 0, 0], ["Pd", "2b", 0, 0, 0.5], ["Pd", "8g", 0, 0.5, 0.1309], ["Au", "4e", 0, 0, 0.2521]], "relaxed_in": "r²SCAN", "starting_structure": "a calculated one from the Alexandria database"}, "ground_state": {"method": "r²SCAN", "program": "dft", "energy_above_hull_meV_per_atom": 53, "magnetic_order": "none"}, "notes_on_the_results": {"notes": ["The parameters are for atoms at rest. Velocities are for the γ ray of 77.3 keV. The splitting has the sign of eQVzz, for the ground level's tabulated quadrupole moment Q of +547 mb (Stone, IAEA, INDC(NDS)-0833, 2021).", "At Au the isomer shift comes out as +0.59 mm/s.", "By Löwdin's projections in the DFT code, Au's d orbitals hold 9.75 electrons, and dxy + dx²−y² − (dxz + dyz)/2 − dz² is +0.01, with z along the axis of Vzz. These counts move charge from anions to cations, so they compare only between sites with like neighbours, and to about 0.03 electron. A positive imbalance makes Vzz more positive, but uneven p orbitals, which aren't counted, often outweigh it.", "The isomer shift is against a source in Pt, from the density at the nucleus by a straight line that is fitted to the measured shifts of 12 sites. It misses those by nearly a fifth of their range, so the shift isn't given as a value."]}, "run_times": {"this_property": ["r²SCAN single point with electric field gradients (8 atoms, 3,087 k-points): 2.4 min on 4 vCPUs (Intel Xeon).", "r²SCAN single point with electric field gradients on a coarser k-mesh as a check (8 atoms, 1,600 k-points): 47 s on 4 vCPUs (Intel Xeon).", "r²SCAN single point (8 atoms, 800 k-points): 27 s on 4 vCPUs (AMD EPYC).", "Together these used 15 vCPU-minutes."]}}